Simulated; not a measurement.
{"formula": "MgGa2Te4", "space_group": "I-42m", "property": "band gap", "method": {"name": "HSE06, without phonons or spin–orbit coupling, but for the values that name the coupling", "program": "dft", "known_error": "In our tests on 150 semiconductors to which it gave 1 to 4 eV, HSE06 missed the measured gap by 0.3 eV on average, and was up to about 1 eV too narrow in ionic ones."}, "notes": ["The change that spin–orbit coupling makes to the gap is from HSE06 made self-consistent with it.", "In our tests on 16 gaps under 4 eV, HSE06 with the coupling was 0.2 eV narrower than measured on average, and it can be 1 eV narrower in an ionic crystal."], "caution": "The crystal's structure or ground state is in some doubt; see the notes after the results.", "structure": {"cell": {"a": 5.957, "c": 12.484}, "sites": [["Mg", "2a", 0, 0, 0], ["Ga", "4d", 0, 0.5, 0.25], ["Te", "8i", 0.2255, 0.2255, 0.3773]], "relaxed_in": "r²SCAN+rVV10", "starting_structure": "a calculated one from the Alexandria database"}, "values": {"band_gap_eV": 1.37, "gap_type": "direct", "valence_top_at": "Γ", "conduction_bottom_at": "Γ", "least_direct_gap_eV": 1.37, "band_gap_with_spin_orbit_eV": 1.08, "least_direct_gap_with_spin_orbit_eV": 1.08}, "ground_state": {"method": "r²SCAN+rVV10", "program": "dft", "energy_above_hull_meV_per_atom": 19, "band_gap_eV": 0.96, "band_gap_with_spin_orbit_eV": 0.72, "magnetic_order": "none"}, "notes_on_the_results": {"notes": ["The remaining notes are on the crystal's structure and ground state.", "The crystal lies 19 meV per atom above another structure of this formula, one built by analogy with a form of ZnGa₂Te₄, in space group I-4."]}, "run_times": {"this_property": ["HSE06 single point with band energies (7 atoms, 75 k-points, bands at 3 k-points): 19 s on 16 vCPUs (AMD EPYC).", "HSE06 single point (7 atoms, 16 k-points): 6 s on 16 vCPUs (AMD EPYC).", "HSE06+SOC single point (7 atoms, 16 k-points): 35 s on 16 vCPUs (AMD EPYC).", "Together these used 16 vCPU-minutes."]}}